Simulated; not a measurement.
{"formula": "SrZrSi2O7", "space_group": "C2", "property": "Bader charges", "method": {"name": "r²SCAN, with Bader's analysis of the density", "program": "our DFT code", "known_error": "In our tests on over 100 crystals, our DFT code's and VASP's mean charges of an element differed by 0.01 e in the median, and by about 0.3 e at most, in perchlorates, where our DFT code's match a calculation with all the electrons."}, "notes": ["Sites are numbered by element in the order of the structure's list, and are given only where an element's atoms differ by 0.05 e or more.", "A Bader charge is not an oxidation state: in a salt it's usually smaller, and in an alloy it also counts how the atoms share the space.", "Our own script averages the atoms' charges, and gives any maximum of the density on a bond between two like atoms of a non-metal or metalloid to those atoms.", "The remaining notes are on the crystal's structure and ground state.", "The gap in r²SCAN is typically 20 to 30% too narrow, by our tests."], "caution": "The crystal's structure or ground state is in some doubt; see the notes after the results.", "structure": {"cell": {"a": 7.035, "b": 8.757, "c": 4.685, "beta": 100.1}, "sites": [["Sr", "2a", 0, 0, 0], ["Zr", "2a", 0, 0.5996, 0], ["Si", "4c", 0.2095, 0.2761, 0.4257], ["O", "2b", 0, 0.2129, 0.5], ["O", "4c", 0.1364, 0.7808, 0.277], ["O", "4c", 0.1757, 0.4363, 0.2463], ["O", "4c", 0.223, 0.644, 0.7803]], "relaxed_in": "r²SCAN", "starting_structure": "a calculated one from the Alexandria database"}, "values": {"mean_charges_e": {"Sr": 1.66, "Zr": 2.76, "Si": 3.32, "O": -1.58}, "charges_of_unlike_sites_e": {"O1": -1.7, "O2": -1.58, "O3": -1.56, "O4": -1.54}, "mean_basin_volumes_Å3": {"Sr": 16.6, "Zr": 10.4, "Si": 2.8, "O": 15.6}}, "ground_state": {"method": "r²SCAN", "program": "our DFT code", "energy_above_hull_meV_per_atom": 30, "magnetic_order": "none"}, "notes_on_the_results": {"notes": ["The remaining notes are on the crystal's structure and ground state.", "Another structure of this formula, a measured one (COD 2009819) in space group P2_1/c, lies 21 meV per atom below the crystal."]}, "run_times": {"this_property": ["Our DFT code, r²SCAN single point with Bader charges (11 atoms, 288 k-points): 24 s on 4 vCPUs (AMD EPYC)."]}}